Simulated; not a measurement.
{"formula": "Sr2DyNbO6", "space_group": "P2_1/c", "property": "point defect", "of": {"defect": "Sr on Dy's site"}, "method": {"name": "DD-RSH-CAM supercell at one k-point, with the atoms held where r²SCAN left them after a search in PBEsol, and corrected for its size", "program": "VASP 6.6.1, with our DFT code for the band gap and the permittivities, and pydefect 0.10.1 for the correction"}, "notes": ["Charges from +3 to −1 were calculated, in a supercell of 80 atoms whose images lie 11.6 Å apart. There, at one mean-value k-point, away from Γ, VASP relaxed 16 defect structures with PBEsol, and then, with r²SCAN, the best at each charge that the defect held. A relaxation stops, often at its first step in the second functional, once it is predicted to gain under 4 meV more in the first or 8 meV in the second, and that gain is counted. One that runs out of steps may have up to 50 meV left. The size correction (after Kumagai and Oba) uses a static permittivity of 29 to 35 by axis.", "This Sr has no valence electron left to give once the defect's charge is −1, so at +1 the further holes are on the host's atoms. Only the nearest neighbours are listed, so longer bonds may be left out.", "The remaining notes are on the crystal's structure and ground state.", "Dy is calculated as trivalent, with its 4f electrons held in the core, so their moment and levels are left out. Its PAW file is pslibrary's, regenerated with an added f projector that was set by agreement with VASP.", "The gap in r²SCAN is usually too narrow, but the 4f levels that are left out, above all Pr's and Tb's, can really lie inside a wide gap, and make the real one narrower still."], "caution": "Some of these results are doubtful; see the notes after them.", "structure": {"cell": {"a": 5.806, "b": 5.887, "c": 10.067, "beta": 125.01}, "sites": [["Sr", "4e", 0.2583, 0.0375, 0.7496], ["Dy", "2a", 0, 0, 0], ["Nb", "2d", 0.5, 0, 0.5], ["O", "4e", 0.1837, 0.0243, 0.2654], ["O", "4e", 0.2676, 0.6968, 0.0416], ["O", "4e", 0.351, 0.2253, 0.0453]], "relaxed_in": "r²SCAN", "starting_structure": "a calculated one from the Open Quantum Materials Database"}, "values": {"host_band_gap_eV": 6.16, "stable_charges": [1, -1], "further_charges_may_be_stable": true, "transition_levels": [{"charges": "+1/-1", "above_valence_band_eV": 1.8, "below_conduction_band_eV": 4.37}]}, "ground_state": {"method": "r²SCAN", "program": "our DFT code", "energy_above_hull_meV_per_atom": 0, "magnetic_order_without_4f_moments": "none"}, "notes_on_the_results": {"notes": ["VASP then ran DD-RSH-CAM on three of the defect's structures and on the perfect cell, with the atoms held. Those are the states that were stable in r²SCAN or might become so, and the hybrid hasn't tested any other charge. The valence-band top is the perfect cell's highest level, moved by r²SCAN's step from its k-point to the true top, and the gap of 6.2 eV is DD-RSH-CAM's by our DFT code. The 4f electrons of Dy are held in the core, so any band edge, level or trapping that they would bring is left out. DD-RSH-CAM's share of exact exchange falls from 100% at short range to 24% at long range, which is the inverse of the crystal's electronic permittivity, and is half way between at 0.3 Å. Where a band edge is made of d levels whose shell isn't full, DD-RSH-CAM's gap can be far too wide: by 1 to 3 eV in the monoxides from MnO to NiO (Liu et al., 2020, J. Phys.: Condens. Matter 32, 015502). In our tests it is 0.7 eV too wide in TiO₂, whose shell is empty, and in LiCoO₂, whose cobalt has no moment, it is 6.5 eV where HSE06 gives 4.2.", "As the Fermi level rises through the gap, the defect's charge goes from +1 to −1. (+1/−1) lies 1.80 eV above the valence-band top and 4.37 eV below the conduction-band bottom. It takes more than one electron at once, but there the charge 0 lies 0.07 eV higher, so near that a negative U isn't shown.", "Counting from the valence-band top, the study from r²SCAN's energies, in HSE06's gap of 4.9 eV, has (+1/0) unsettled at 0.54 eV; (0/−1) at 1.01 eV. That puts (0/−1) 3.86 eV below HSE06's conduction-band bottom. That study's energy at a charge of 0 isn't plain r²SCAN's, whose self-interaction tends to spread a carrier. The trapped hole's energy is taken from its orbital, as calculated in the same structure without that carrier.", "At a charge of −1, it has 6 O at 2.37 Å, where Dy had 6 O at 2.24 Å. At a charge of +1, it has 6 O at 2.28 to 2.41 Å, where Dy had 6 O at 2.24 Å, and one O atom has moved 1.3 Å off its site, and two O have formed a bond of 1.51 Å.", "At a charge of +1, DD-RSH-CAM leaves a force of 1.6 eV/Å, net of any in the perfect cell, on an atom, so that state might gain up to some tenths of an eV by relaxing. With self-interaction taken out, the study in r²SCAN traps a hole 1.01 eV from the valence-band top, at a charge of 0. Methods can differ by half an eV or more on such a carrier, even on one structure."], "on_the_method": {"known_error": "This sort of defect wasn't checked systematically, but donors' levels deeper than 0.1 eV were 0.4 eV from measured ones on average, and anion vacancies' 0.2 eV."}}, "run_times": {"this_property": ["Our DFT code, r²SCAN DFPT permittivity and Born charges with their ground state (20 atoms, 36 k-points, 144-point k-mesh for the field's response in a reduced basis): 2.3 min on 16 vCPUs (AMD EPYC).", "Our DFT code, RPA@r²SCAN dielectric matrix at one q-point with its ground state (20 atoms, 2 k-points, 1,176 empty bands, 150 eV screening cutoff): 28 s on 16 vCPUs (AMD EPYC).", "Our DFT code, DD-RSH-CAM single point (20 atoms, 24 k-points): 47 s on 16 vCPUs (AMD EPYC).", "Our DFT code, DD-RSH-CAM's screened stand-in single point with band energies (20 atoms, 24 k-points, bands at 5 k-points): 2.1 min on 16 vCPUs (AMD EPYC).", "Our DFT code, r²SCAN single point (20 atoms, 36 k-points): 15 s on 4 vCPUs (AMD EPYC).", "Our DFT code, HSE06 single point with band energies (20 atoms, 24 k-points, bands at 5 k-points): 1.9 min on 16 vCPUs (AMD EPYC).", "Our DFT code, r²SCAN single point with band energies (20 atoms, 64 k-points, bands at 4 k-points): 21 s on 4 vCPUs (AMD EPYC).", "Our DFT code, r²SCAN DFPT Γ-point phonons, permittivity and Born charges with their ground state (20 atoms, 36 k-points, 144-point k-mesh for the field's response in a reduced basis): 8.5 min on 16 vCPUs (AMD EPYC).", "pydefect, finite-size charge corrections, 22 runs: 2 to 3 s each on 4 vCPUs, summing to 53 s.", "Its runs, timed or not, include those on the perfect crystal, and the semilocal search for the defect's structures."]}}